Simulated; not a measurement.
{"formula": "NaMg2GaS4", "space_group": "I-42m", "property": "spin–orbit splittings at the band edges", "method": {"name": "r²SCAN with spin–orbit coupling", "program": "dft", "known_error": "In our tests on 11 semiconductors with no atom heavier than tellurium, r²SCAN's split-off energies were typically 5% under the measured ones (in Carrier and Wei, arXiv:cond-mat/0403409), while its gaps are usually too narrow, and its spin splittings have had only one test against measurement (Sakano et al., arXiv:1205.3005)."}, "notes": ["The bands, and so the gap, were made self-consistent with spin–orbit coupling, with no atom moved.", "The remaining notes are on the crystal's structure and ground state.", "The gap in r²SCAN is typically 20 to 30% too narrow, by our tests."], "structure": {"cell": {"a": 5.999, "c": 10.151}, "sites": [["Na", "2a", 0, 0, 0], ["Mg", "4d", 0, 0.5, 0.25], ["Ga", "2b", 0, 0, 0.5], ["S", "8i", 0.2197, 0.2197, 0.3711]], "relaxed_in": "r²SCAN", "starting_structure": "a calculated one from the Alexandria database"}, "values": {"r²SCAN_gap_without_the_coupling_eV": 3.72, "r²SCAN_gap_with_the_coupling_eV": 3.71, "valence_top_at": "Γ", "conduction_bottom_at": "Γ", "valence_split_off_energy_eV": 0.077, "valence_spin_splitting_meV": 0, "valence_spin_splitting_coefficient_α_eV_Å": "under 0.05", "conduction_spin_splitting_meV": 0, "conduction_spin_splitting_coefficient_α_eV_Å": "under 0.05"}, "ground_state": {"method": "r²SCAN", "program": "dft", "energy_above_hull_meV_per_atom": 32, "magnetic_order": "none"}, "notes_on_the_results": {"notes": ["Without the coupling, the valence edge at Γ has three levels within 154 meV. With it, the second pair of levels there lies 136 meV lower than the first, and the third 194 meV lower. That fits one threefold level which the crystal field has split, with a split-off energy of 77 meV, though the levels' orbitals weren't examined.", "Without the coupling, the conduction edge isn't a threefold level that lies clear of the other bands, so it gets no split-off energy.", "Spins at the valence edge: the band's two branches lie within 1 meV of each other. Near Γ they have no splitting that is linear in k, or one with a coefficient under 0.05 eV Å.", "Spins at the conduction edge: the band's two branches lie within 1 meV of each other. Near Γ they have no splitting that is linear in k, or one with a coefficient under 0.05 eV Å."]}, "run_times": {"this_property": ["r²SCAN+SOC single point with band energies (8 atoms, 75 k-points, with a search for the band edges over many further k-points): 17 s on 16 vCPUs (Intel Xeon)."]}}